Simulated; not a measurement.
{"formula": "NiGaSi", "space_group": "P4/nmm", "property": "optical response and colour of a metal", "method": {"name": "r²SCAN", "program": "dft", "known_error": "In our tests on 21 metals, its reflectance near 633 nm missed the measured one by 4 percentage points in the median, but by 19 to 28 in copper, TiN and AuAl₂, and in an earlier test by 38 in VN."}, "notes": ["The spectrum is that of independent particles, without local fields or spin–orbit coupling. The free electrons' damping isn't calculated, but taken as 0.1 eV. The transitions between bands are smeared by 0.1 eV, and their lifetimes, which would smooth peaks and dips, are left out.", "A reflectance is a flat surface's at normal incidence, and the colour is that of its mirror reflection in daylight. They and ε are means over polarisations. The film is free-standing and has that mean ε, and the sunlight is AM1.5G. The sphere is far smaller than the wavelength, and a value for a range is a mean over photon energy. The dip is the lowest clear local minimum from 390 to 750 nm, and its place is only rough.", "The lowest plasmon is taken as the first energy at which ε₁ rises through zero with an ε₂ under 2, or under 5 if that zero is sharp. The strongest peak of energy loss can lie far higher. Over 8 eV ε₁ often grazes zero, so the plasmon can be many eV wide, and another zero could have counted. Its energy hasn't been tested against measurement."], "structure": {"origin_choice": 2, "cell": {"a": 3.866, "c": 5.54}, "sites": [["Ni", "2c", 0.25, 0.25, 0.2748], ["Ga", "2a", 0.75, 0.25, 0], ["Si", "2b", 0.75, 0.25, 0.5]], "relaxed_in": "r²SCAN", "starting_structure": "a guess, made by putting other elements into another crystal's structure, and relaxing or resizing it with learned potentials"}, "values": {"unscreened_plasma_energy_of_free_electrons_eV": 7.23, "least_unscreened_plasma_energy_over_polarisations_eV": 6.68, "polarisation_of_plasmon_and_onset": "across c", "lowest_plasmon_eV": 17.52, "interband_onset_eV": null, "reflectance_percent": {"450 nm": 54, "550 nm": 35, "633 nm": 38, "650 nm": 42}, "permittivity_at_633_nm": {"ε1": -0.33, "ε2": 7.2}, "dip_in_reflectance": {"wavelength_nm": 580, "reflectance_percent": 32}, "interband_ε2": {"0.5 eV": 48, "0.75 eV": 27, "1 eV": 12, "1.25 eV": 7.1, "1.5 eV": 6.3, "2 eV": 6.7, "3 eV": 24, "5 eV": 9.5}, "plasmonic_quality_−ε1/ε2_at_633_nm": 0.05, "colour_CIELAB": {"L*": 67, "a*": 5, "b*": -18, "C*": 19}, "sunlight_absorbed_by_an_opaque_piece_percent": 34, "daylight_through_a_10_nm_film_percent": 40, "width_of_hyperbolic_range_eV": 0.0, "absorption_of_a_small_sphere_in_water_um2_per_um3": {"400 to 700 nm": 15, "700 to 1350 nm": 6.4}, "mean_interband_ε2_from_800_to_2500_nm": 17}, "ground_state": {"method": "r²SCAN", "program": "dft", "energy_above_hull_meV_per_atom": 0, "magnetic_order": "none"}, "notes_on_the_results": {"notes": ["The free electrons' plasma energy is 7.23 eV (7.5 across c and 6.7 along c). The plasmon is given for light polarised across c, where the crystal conducts best. That polarisation's ε₁ first rises through zero at 1.96 eV, but with an ε₂ of 7.5 that is too damped to count as a plasmon. The lowest zero that is sharp, or has little loss, is the plasmon at 17.52 eV.", "Up to 8 eV, the mean ε₂ of the transitions between bands has a local peak of 24 at 2.9 eV. For light polarised across c, the ε₂ of the transitions between bands is already over 1 at 0.3 eV, the lowest energy that is looked at, so no onset is given. A clear window, in which it stays under 1 just above the plasmon, is looked for only where the plasmon lies under 5 eV.", "Between 0.5 and 5 eV, a small sphere of it in water absorbs with its most prominent peak at 1.85 eV, where its cross-section for each volume is 28 μm² per μm³ and ε is −3.5 + 6.5i for the polarisation that absorbs most. By 5 eV that cross-section has risen further, to 53. The sphere's plasmon needs ε₁ near −3.5 and a small ε₂.", "From 2.86 eV to 3.04 eV, ε₁ is negative for one polarisation and positive for another. But to count as hyperbolic it has to be larger in size than ε₂ in both, and no such range is 0.05 eV wide. Within that stretch it comes nearest at 2.95 eV, where ε is −2.8 + 25i across c and 2.8 + 23i along c."]}, "run_times": {"this_property": ["r²SCAN single point with independent-particle optics (6 atoms, 720 k-points, 180-point k-mesh for the optics, 73 bands, k·p interpolation between the k-points): 49 s on 4 vCPUs (AMD EPYC)."]}}